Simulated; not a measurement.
{"formula": "Pd15GaBi4", "space_group": "P4/mmm", "property": "optical response and colour of a metal", "method": {"name": "r²SCAN", "program": "dft", "known_error": "In our tests on 21 metals, its reflectance near 633 nm missed the measured one by 4 percentage points in the median, but by 19 to 28 in copper, TiN and AuAl₂, and in an earlier test by 38 in VN."}, "notes": ["The spectrum is that of independent particles, without local fields or spin–orbit coupling. The free electrons' damping isn't calculated, but taken as 0.1 eV. The transitions between bands are smeared by 0.1 eV, and their lifetimes, which would smooth peaks and dips, are left out.", "A reflectance is a flat surface's at normal incidence, and the colour is that of its mirror reflection in daylight. They and ε are means over polarisations. The film is free-standing and has that mean ε, and the sunlight is AM1.5G. The sphere is far smaller than the wavelength, and a value for a range is a mean over photon energy.", "The lowest plasmon is taken as the first energy at which ε₁ rises through zero with an ε₂ under 2, or under 5 if that zero is sharp."], "structure": {"cell": {"a": 4.079, "c": 20.103}, "sites": [["Pd", "1a", 0, 0, 0], ["Pd", "2e", 0, 0.5, 0.5], ["Pd", "2g", 0, 0, 0.1949], ["Pd", "2g", 0, 0, 0.3978], ["Pd", "4i", 0, 0.5, 0.0898], ["Pd", "4i", 0, 0.5, 0.2955], ["Ga", "1c", 0.5, 0.5, 0], ["Bi", "2h", 0.5, 0.5, 0.1899], ["Bi", "2h", 0.5, 0.5, 0.3969]], "relaxed_in": "r²SCAN", "starting_structure": "a calculated one from the Alexandria database"}, "values": {"unscreened_plasma_energy_of_free_electrons_eV": 3.23, "least_unscreened_plasma_energy_over_polarisations_eV": 2.51, "polarisation_of_plasmon_and_onset": "across c", "lowest_plasmon_eV": null, "interband_onset_eV": null, "reflectance_percent": {"450 nm": 65, "550 nm": 66, "633 nm": 67, "650 nm": 67}, "permittivity_at_633_nm": {"ε1": -7.8, "ε2": 39}, "interband_ε2": {"0.5 eV": 36, "0.75 eV": 26, "1 eV": 35, "1.25 eV": 33, "1.5 eV": 37, "2 eV": 36, "3 eV": 12, "5 eV": 7.1}, "plasmonic_quality_−ε1/ε2_at_633_nm": 0.2, "colour_CIELAB": {"L*": 85, "a*": 1, "b*": 1, "C*": 1}, "sunlight_absorbed_by_an_opaque_piece_percent": 38, "daylight_through_a_10_nm_film_percent": 14, "width_of_hyperbolic_range_eV": 0.0, "absorption_of_a_small_sphere_in_water_um2_per_um3": {"400 to 700 nm": 12, "700 to 1350 nm": 3.2}, "mean_interband_ε2_from_800_to_2500_nm": 32}, "ground_state": {"method": "r²SCAN", "program": "dft", "energy_above_hull_meV_per_atom": 20, "magnetic_order": "none"}, "notes_on_the_results": {"notes": ["The free electrons' plasma energy is 3.23 eV (3.5 across c and 2.5 along c). The plasmon is given for light polarised across c, where the crystal conducts best. That polarisation's ε₁ first rises through zero at 0.69 eV, but with an ε₂ of 31 that is too damped to count as a plasmon. That polarisation has no plasmon up to 24 eV.", "Up to 8 eV, the mean ε₂ of the transitions between bands has a local peak of 45 at 1.8 eV. For light polarised across c, the ε₂ of the transitions between bands is already over 1 at 0.3 eV, the lowest energy that is looked at, so no onset is given.", "The absorption of a small sphere of it in water has no strong, clear peak between 0.5 and 5 eV, but rises to 68 μm² per μm³ by 5 eV. The sphere's plasmon needs ε₁ near −3.5 and a small ε₂.", "From 7.48 eV to 7.58 eV, ε₁ is negative for one polarisation and positive for another. But to count as hyperbolic it has to be larger in size than ε₂ in both, and no such range is 0.05 eV wide. Within that stretch it comes nearest at 7.55 eV, where ε is −0.07 + 3.0i across c and 0.08 + 3.2i along c."]}, "run_times": {"this_property": ["r²SCAN single point with independent-particle optics (20 atoms, 256 k-points, 128-point k-mesh for the optics, 352 bands, k·p interpolation between the k-points): 2.0 min on 16 vCPUs (Intel Xeon)."]}}